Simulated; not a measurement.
{"material": "amorphous SiO₂/largely crystalline HfO₂ with an oxide layer of 50% Lu and 50% Nd", "family": "dipole layers between amorphous silica and largely crystalline hafnia", "design": {"dopant": "Lu", "codopant": "Nd", "share": 50}, "added_cations_1e14_per_cm2": {"Lu": 3.63, "Nd": 3.63}, "method": "Learned potentials made this structure. NEP89 quenched the two films, and PET-MAD relaxed them, and then, with every mass set to 25 u, melted the middle of the stack at 5000 K, held it at 3200 K for 4.5 ps, cooled it to 1400 K in 9 ps and then to 100 K, and relaxed it. r²SCAN in our DFT code at 500 eV (PAW, Γ point, dipole correction) then relaxed it for up to 12 steps, towards 0.12 eV/Å. Atoms tagged 0 stayed where the potentials put them, and those tagged 2 moved as one body. The undoped stacks' and crystalline oxides' values were calculated beforehand in our DFT code, with the same PAW files. A threshold shift is the vacuum step of a blank, which is the same stack with a layer of HfO₂, less this stack's. The learned potential is poor for open 4f shells, so it melted La in place of Nd, and only the DFT relaxation tells the two apart. There Nd is trivalent, with its 4f electrons held in the core, so their levels are left out of the gap.", "check_against_measurements": "This method missed its check: for six elements, differences between mean shifts were 0.32 V off, where 0.25 was allowed and predicting no change gives 0.44. That supports a large change's direction, and not its size. The other quantities are unchecked. No measured shift was compared for Lu. No measured shift was compared for Nd.", "limits": "There is no silicon channel, gate metal or fixed charge, and the layer was put at the interface by hand. The potentials have no explicit long-range electrostatics. PET-MAD's energies favour large dipoles more than r²SCAN's do, so it probably exaggerates differences between layers. The slab's free faces can set its gap. The melt's height is fixed by an assumed volume for each oxide, which the added thickness mostly repeats.", "note": "This is one small glass. Its step scatters from glass to glass by 0.6 to 1.2 V, depending on the layer, so only the mean of many is a prediction. A state's shares are as our DFT code divides it among the atoms, and another division would give other shares.", "caution": "Some of these results are doubtful; see the notes after them.", "zero_of_the_shifts": "The blank only adds HfO₂ to HfO₂, which should shift nothing, yet its vacuum step lies 0.26 ± 0.05 V from that of the stack with no layer, for an unknown cause. So the zero of these shifts is unsure by about that much, and those from the blank were mostly more negative than the measured ones.", "threshold_shift_of_all_cells_V": {"mean": -0.295, "standard_error": 0.064, "cells": 128, "mean_from_the_stack_with_no_layer": -0.03}, "r2SCAN": {"vacuum_step_hafnia_less_silica_eV": -0.55, "slab_gap_eV": 4.221, "highest_filled_state_shares": {"O": 0.94, "Si": 0.01, "Hf": 0.03, "Lu": 0.0, "Nd": 0.02}, "lowest_empty_state_shares": {"O": 0.63, "Si": 0.15, "Hf": 0.08, "Lu": 0.03, "Nd": 0.11}, "threshold_shift_V": -0.596, "largest_force_left_eV_per_angstrom": 0.095, "dopants": {"Lu": {"effective_coordination_number": 5.73, "oxygen_bond_angstrom": 2.225, "share_of_its_oxygens_on_Si": 0.57, "share_of_its_oxygens_on_Hf": 0.48}, "Nd": {"effective_coordination_number": 5.14, "oxygen_bond_angstrom": 2.374, "share_of_its_oxygens_on_Si": 0.45, "share_of_its_oxygens_on_Hf": 0.65}}, "Si_O_Si_bridges": 41, "oxygens_on_one_Si": 15, "O_O_bonds": 0}, "structure_from_the_learned_potentials": {"cell_angstrom": [10.5, 10.5, 29.0], "elements": "O O O O O O O O O Si O O Si Si O Si Si Si O O O O O O O Si O O O O O Si O O O O O O O O O O Si Si Si O Si O O O Si O O O Si Si O O Si Si Si O Si O Si Si O O Si O Si Si O Hf O O Hf Hf Hf O O Hf Hf O O O O Hf O O O O Hf Hf Hf Hf Hf O O O O Hf Hf O O O Hf O Hf O O O Hf Hf O O Hf O O Hf O Hf O O O Hf Hf O O O O O O Hf O O O O O O O O O O Lu O O O Lu O O Lu O O Nd O Nd Nd O O Lu Nd O O", "tags": "01101110110101000101001000100111001000011100110111111101000100000100111121112212122111121122111111222112222212221121222222121221111122122212111111111111111111111111", "positions_angstrom": [[2.528, 2.356, 7.784], [2.637, 8.523, 10.716], [8.578, 10.408, 10.586], [9.384, 2.866, 5.511], [0.803, 2.235, 13.834], [10.475, 3.966, 11.868], [7.942, 1.214, 12.729], [5.701, 1.542, 8.169], [3.99, 2.493, 10.037], [1.456, 7.678, 9.964], [9.777, 0.232, 5.781], [1.341, 6.335, 10.835], [1.121, 2.605, 8.558], [7.898, 1.286, 11.126], [4.651, 5.591, 5.241], [5.046, 5.304, 8.396], [5.757, 1.38, 6.556], [9.008, 9.12, 9.689], [10.267, 6.33, 7.597], [8.538, 0.281, 14.92], [6.161, 8.542, 7.899], [0.676, 4.146, 8.401], [3.217, 9.209, 17.218], [8.3, 8.687, 6.229], [2.06, 7.514, 8.382], [2.782, 2.344, 6.165], [3.222, 0.464, 11.323], [6.246, 7.569, 5.456], [6.214, 5.723, 7.364], [8.837, 7.89, 13.031], [10.422, 8.372, 10.166], [9.044, 3.995, 11.079], [2.756, 3.814, 5.477], [6.211, 10.37, 6.082], [6.412, 1.696, 10.602], [10.495, 1.789, 7.716], [9.468, 9.701, 8.235], [2.093, 6.323, 6.072], [4.251, 1.66, 5.943], [5.175, 9.088, 10.403], [1.387, 2.004, 10.036], [7.682, 8.114, 9.822], [6.706, 8.83, 6.402], [8.045, 3.649, 6.098], [3.838, 9.46, 11.327], [6.344, 0.898, 15.464], [3.29, 5.213, 6.06], [6.626, 6.725, 14.265], [8.802, 2.51, 10.529], [5.179, 6.623, 9.45], [2.775, 1.966, 10.912], [5.702, 4.028, 9.183], [8.256, 8.293, 15.615], [8.02, 4.671, 12.088], [1.117, 7.121, 7.111], [7.467, 1.493, 14.32], [1.428, 1.684, 5.516], [7.371, 4.934, 5.269], [9.78, 4.975, 8.363], [1.167, 3.489, 12.932], [6.162, 5.963, 5.758], [6.855, 2.518, 6.121], [9.676, 9.382, 6.664], [8.59, 4.231, 7.537], [10.389, 1.69, 6.085], [6.048, 8.064, 9.43], [3.717, 4.89, 7.59], [0.492, 8.458, 6.419], [9.045, 2.85, 16.533], [9.242, 5.11, 9.885], [5.488, 2.443, 9.492], [8.153, 7.289, 14.37], [3.636, 9.111, 23.759], [3.599, 4.212, 18.081], [1.116, 7.69, 13.228], [5.68, 8.698, 16.359], [1.887, 2.71, 23.328], [1.888, 7.96, 23.326], [1.254, 9.385, 17.332], [7.139, 6.67, 23.695], [3.665, 5.305, 20.072], [3.636, 5.296, 22.228], [5.388, 7.959, 23.327], [8.603, 1.506, 17.306], [8.752, 9.76, 18.145], [3.702, 7.779, 19.554], [7.167, 5.484, 20.083], [0.141, 0.046, 22.228], [0.87, 8.139, 18.914], [3.144, 3.482, 16.29], [0.135, 3.861, 23.752], [5.386, 9.426, 21.939], [1.387, 1.772, 19.603], [5.664, 1.659, 19.459], [5.382, 6.487, 19.644], [4.686, 9.31, 18.592], [5.027, 2.64, 15.692], [1.662, 10.23, 15.356], [0.138, 6.672, 23.695], [3.639, 1.421, 23.701], [1.888, 4.175, 21.937], [5.284, 6.682, 15.882], [7.464, 9.998, 16.56], [8.89, 9.43, 21.935], [1.89, 1.448, 21.747], [8.891, 6.701, 21.741], [8.887, 2.708, 23.321], [0.138, 9.113, 23.753], [8.792, 1.101, 19.363], [7.135, 3.859, 23.748], [5.384, 1.447, 21.741], [7.139, 1.42, 23.692], [8.81, 4.476, 19.293], [1.904, 6.6, 19.625], [5.387, 6.698, 21.743], [6.214, 2.628, 13.898], [5.386, 2.709, 23.322], [8.887, 4.178, 21.934], [8.893, 1.45, 21.739], [0.137, 5.295, 22.226], [1.89, 6.697, 21.743], [7.138, 0.043, 22.226], [4.049, 0.209, 19.896], [3.638, 3.862, 23.754], [6.325, 8.129, 19.096], [7.137, 5.295, 22.226], [3.638, 0.044, 22.232], [0.151, 5.461, 20.147], [7.14, 0.246, 20.176], [4.965, 5.851, 17.743], [0.381, 8.118, 16.102], [3.682, 7.245, 15.004], [1.89, 9.424, 21.935], [8.889, 7.962, 23.323], [3.063, 2.776, 19.328], [3.637, 6.67, 23.698], [0.138, 1.42, 23.698], [5.385, 4.176, 21.932], [5.252, 2.885, 17.775], [7.138, 9.111, 23.752], [10.18, 2.797, 19.409], [8.332, 2.827, 15.025], [3.747, 1.271, 15.08], [1.321, 0.9, 17.799], [7.219, 4.51, 14.042], [0.101, 3.221, 16.378], [4.037, 9.026, 12.87], [2.524, 3.049, 12.093], [10.28, 6.286, 12.467], [5.955, 0.312, 17.978], [9.132, 6.25, 18.253], [1.734, 1.912, 15.744], [7.465, 2.732, 19.575], [8.437, 4.125, 17.319], [10.37, 9.508, 14.093], [9.028, 5.874, 14.546], [8.838, 7.982, 19.58], [0.059, 5.829, 16.49], [0.056, 0.229, 20.126], [5.446, 4.682, 15.306], [3.82, 9.638, 15.089], [3.018, 6.689, 12.835], [1.407, 4.971, 13.59], [1.997, 5.514, 17.939]]}, "structure_after_r2SCAN": {"cell_angstrom": [10.5, 10.5, 29.0], "elements": "O O O O O O O O O Si O O Si Si O Si Si Si O O O O O O O Si O O O O O Si O O O O O O O O O O Si Si Si O Si O O O Si O O O Si Si O O Si Si Si O Si O Si Si O O Si O Si Si O Hf O O Hf Hf Hf O O Hf Hf O O O O Hf O O O O Hf Hf Hf Hf Hf O O O O Hf Hf O O O Hf O Hf O O O Hf Hf O O Hf O O Hf O Hf O O O Hf Hf O O O O O O Hf O O O O O O O O O O Lu O O O Lu O O Lu O O Nd O Nd Nd O O Lu Nd O O", "tags": "01101110110101000101001000100111001000011100110111111101000100000100111121112212122111121122111111222112222212221121222222121221111122122212111111111111111111111111", "positions_angstrom": [[2.528, 2.356, 7.784], [2.601, 8.594, 10.65], [8.599, 10.41, 10.526], [9.384, 2.866, 5.511], [0.876, 2.246, 13.714], [10.47, 3.992, 11.822], [8.099, 1.259, 12.632], [5.701, 1.542, 8.169], [4.009, 2.463, 10.007], [1.466, 7.679, 9.942], [9.777, 0.232, 5.781], [1.43, 6.316, 10.78], [1.121, 2.605, 8.558], [7.968, 1.311, 11.044], [4.651, 5.591, 5.241], [5.046, 5.304, 8.396], [5.757, 1.38, 6.556], [9.006, 9.092, 9.68], [10.267, 6.33, 7.597], [8.694, 0.314, 14.796], [6.161, 8.542, 7.899], [0.676, 4.146, 8.401], [3.15, 9.246, 17.168], [8.3, 8.687, 6.229], [2.06, 7.514, 8.382], [2.782, 2.344, 6.165], [3.237, 0.485, 11.362], [6.246, 7.569, 5.456], [6.214, 5.723, 7.364], [8.847, 7.919, 12.867], [10.401, 8.297, 10.143], [9.047, 3.998, 11.022], [2.756, 3.814, 5.477], [6.211, 10.37, 6.082], [6.46, 1.707, 10.576], [10.495, 1.789, 7.716], [9.468, 9.701, 8.235], [2.093, 6.323, 6.072], [4.251, 1.66, 5.943], [5.158, 9.103, 10.368], [1.4, 1.981, 10.023], [7.671, 8.105, 9.812], [6.706, 8.83, 6.402], [8.045, 3.649, 6.098], [3.822, 9.466, 11.297], [6.563, 0.986, 15.404], [3.29, 5.213, 6.06], [6.675, 6.748, 14.102], [8.845, 2.534, 10.394], [5.172, 6.627, 9.442], [2.792, 1.976, 10.898], [5.706, 4.033, 9.18], [8.287, 8.341, 15.448], [7.979, 4.648, 11.989], [1.117, 7.121, 7.111], [7.642, 1.541, 14.216], [1.428, 1.684, 5.516], [7.371, 4.934, 5.269], [9.78, 4.975, 8.363], [1.195, 3.532, 12.856], [6.162, 5.963, 5.758], [6.855, 2.518, 6.121], [9.676, 9.382, 6.664], [8.59, 4.231, 7.537], [10.389, 1.69, 6.085], [6.041, 8.068, 9.431], [3.717, 4.89, 7.59], [0.492, 8.458, 6.419], [9.249, 2.91, 16.365], [9.263, 5.163, 9.874], [5.511, 2.444, 9.49], [8.189, 7.324, 14.215], [3.925, 9.105, 23.525], [3.803, 4.241, 17.879], [1.118, 7.728, 13.108], [5.632, 8.733, 16.209], [2.176, 2.704, 23.094], [2.177, 7.954, 23.092], [1.134, 9.446, 17.299], [7.428, 6.664, 23.461], [3.93, 5.322, 19.84], [3.925, 5.29, 21.994], [5.676, 7.953, 23.093], [8.825, 1.561, 17.145], [9.214, 9.764, 17.85], [3.956, 7.791, 19.356], [7.429, 5.529, 19.864], [0.43, 0.04, 21.994], [0.984, 8.146, 18.845], [3.303, 3.448, 16.123], [0.424, 3.855, 23.518], [5.675, 9.42, 21.705], [1.644, 1.821, 19.414], [5.928, 1.646, 19.249], [5.637, 6.513, 19.416], [4.804, 9.307, 18.315], [5.152, 2.597, 15.533], [1.649, 10.248, 15.257], [0.427, 6.666, 23.461], [3.928, 1.415, 23.467], [2.177, 4.169, 21.703], [5.348, 6.676, 15.703], [7.642, 10.051, 16.44], [9.179, 9.424, 21.701], [2.179, 1.442, 21.513], [9.18, 6.695, 21.507], [9.176, 2.702, 23.087], [0.427, 9.107, 23.518], [9.084, 1.148, 19.182], [7.424, 3.853, 23.514], [5.673, 1.441, 21.507], [7.428, 1.414, 23.458], [9.085, 4.519, 19.123], [2.122, 6.626, 19.399], [5.676, 6.692, 21.509], [6.361, 2.635, 13.773], [5.675, 2.703, 23.088], [9.176, 4.172, 21.7], [9.182, 1.444, 21.505], [0.426, 5.289, 21.992], [2.179, 6.691, 21.509], [7.427, 0.037, 21.992], [4.297, 0.234, 19.668], [3.926, 3.856, 23.52], [6.567, 8.143, 18.795], [7.426, 5.289, 21.992], [3.926, 0.038, 21.998], [0.458, 5.419, 19.93], [7.474, 0.195, 19.937], [5.191, 5.84, 17.547], [0.44, 8.104, 16.004], [3.688, 7.157, 14.897], [2.179, 9.418, 21.701], [9.178, 7.956, 23.089], [3.284, 2.843, 19.155], [3.926, 6.664, 23.464], [0.427, 1.414, 23.464], [5.674, 4.17, 21.698], [5.445, 2.867, 17.593], [7.427, 9.105, 23.518], [10.429, 2.833, 19.238], [8.523, 2.876, 14.87], [3.899, 1.157, 14.996], [1.488, 0.99, 17.618], [7.321, 4.532, 13.977], [0.3, 3.299, 16.2], [4.014, 8.935, 12.804], [2.561, 3.138, 12.003], [10.287, 6.329, 12.333], [6.201, 0.282, 17.808], [9.405, 6.288, 18.105], [1.875, 1.898, 15.598], [7.712, 2.737, 19.395], [8.659, 4.193, 17.143], [10.409, 9.414, 14.11], [9.108, 5.942, 14.425], [8.964, 8.022, 19.377], [0.228, 5.814, 16.315], [0.347, 0.237, 19.897], [5.52, 4.68, 15.15], [3.73, 9.54, 15.03], [2.986, 6.696, 12.764], [1.426, 5.012, 13.52], [2.211, 5.574, 17.692]]}, "notes_on_the_results": {"known_limit": "Where our DFT code holds a lanthanide's 4f shell in the core, it uses pslibrary's PAW files with an added f projector. That projector was set by agreement with VASP, so a repeat in VASP isn't wholly independent. "}, "run_times": ["melt and quench of 2 cells with the learned potential PET-MAD, 64 runs (164 atoms): 2,451 to 6,297 s each on 4 vCPUs (AMD EPYC, Intel Xeon).", "r²SCAN relaxation in our DFT code, 128 runs (164 atoms): 128 to 1,250 s each on 16 vCPUs (AMD EPYC, Intel Xeon).", "HSE06 single point in our DFT code, 4 runs (164 atoms): 422 to 1,020 s each on 16 vCPUs (AMD EPYC, Intel Xeon)."]}